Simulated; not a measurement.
{"formula": "Cs6Co3Br14", "space_group": "P1", "property": "orbital make-up of the electronic states", "method": {"name": "r²SCAN+U+rVV10 (U = 2.3 eV on Co), with Löwdin's projections of the states", "program": "our DFT code", "known_error": "In our tests on eleven compounds of Cr to Ni, VASP's U, which acts on other orbitals than our DFT code's, gave the d states 1 to 9 points more of the valence edge, in one made the lowest empty state another band's, and moved the d states' centre up by up to 0.4 eV and the anion's p down by up to 0.6 in the five where those were compared, while another choice of orbitals often changes a share by 10 to 60% of itself."}, "notes": ["Our DFT code projects the states on free atoms' orbitals, made orthogonal by Löwdin's method, and our own script averages over energy, so counts and shares are approximate.", "A shell's centre is the mean energy of the middle 80% of its filled states, over all its element's atoms, and its marks are the means around their 10% and 90% points. Its count includes its share of the bonds, so a formally empty shell has one too.", "Energies are from the Fermi level, and states are counted down to −12 eV, or −17 for Cs 5p and Br 4p. A shell may have gaps between its marks, so its centre is a mean and needn't be a level. Weight in a distant band can pull a mark far out, and the centre too.", "The U lowers the filled states of the shell that it acts on and raises the empty ones, so these figures depend on its size.", "Densities of states are of both spins, and are converged to about 5%, except beside narrow peaks and in dips. Those at the Fermi level are averaged over about 0.1 eV, so beside a steep edge they take in its tail.", "The empty d shell of Cs isn't projected on, though those of Ca, Sr and Ba are. So the other atoms' figures take in part of that weight, and can read up to about a fifth higher than they would beside one of those three.", "The rest of the states lies in shells that aren't named, such as most elements' outer s, or in no orbital, as between the atoms. Most metals' empty p shells aren't projected on, so their neighbours' counts and shares take in part of that weight.", "These states are calculated without spin–orbit coupling, which would split Br 4p and Cs 5p.", "The remaining notes are on the crystal's structure and ground state.", "r²SCAN+U+rVV10 can choose the wrong magnetic order, or give one to a crystal that really has none.", "With a U, an order of the d orbitals can distort a crystal far more than it really does."], "caution": "The crystal's structure or ground state is in some doubt; see the notes after the results.", "structure": {"cell": {"a": 6.299, "b": 12.345, "c": 12.4, "alpha": 64.79, "beta": 87.86, "gamma": 86.71}, "sites": [["Cs", "1a", 0, 0, 0], ["Cs", "1a", 0.0014, 0.4694, 0.4117], ["Cs", "1a", 0.0541, 0.6082, 0.9165], ["Cs", "1a", 0.5313, 0.2247, 0.14], ["Cs", "1a", 0.5442, 0.699, 0.5554], ["Cs", "1a", 0.5684, 0.0963, 0.6292], ["Co", "1a", 0.0915, 0.0007, 0.4353], ["Co", "1a", 0.2752, 0.3478, 0.7739], ["Co", "1a", 0.5503, 0.6979, 0.1164], ["Br", "1a", 0.0422, 0.2988, 0.9741], ["Br", "1a", 0.0505, 0.2339, 0.7062], ["Br", "1a", 0.0608, 0.5392, 0.6644], ["Br", "1a", 0.1626, 0.8857, 0.6447], ["Br", "1a", 0.1722, 0.6977, 0.143], ["Br", "1a", 0.1805, 0.2039, 0.3819], ["Br", "1a", 0.2355, 0.9199, 0.3007], ["Br", "1a", 0.4855, 0.156, 0.8862], ["Br", "1a", 0.5016, 0.4034, 0.5713], ["Br", "1a", 0.512, 0.4556, 0.8424], ["Br", "1a", 0.6252, 0.8233, 0.9092], ["Br", "1a", 0.6646, 0.4936, 0.1662], ["Br", "1a", 0.6903, 0.7795, 0.243], ["Br", "1a", 0.721, 0.994, 0.4071]], "relaxed_in": "r²SCAN+U+rVV10 (U = 2.3 eV on Co)", "starting_structure": "a calculated one from the Alexandria database"}, "values": {"filled_shells": {"Cs 5p": {"electrons_per_atom": 6.0, "centre_eV": -6.69, "lower_mark_eV": -6.8, "upper_mark_eV": -6.5}, "Co 3d": {"electrons_per_atom": 7.3, "centre_eV": -3.27, "lower_mark_eV": -4.7, "upper_mark_eV": -0.7}, "Br 4p": {"electrons_per_atom": 5.6, "centre_eV": -1.29, "lower_mark_eV": -3.0, "upper_mark_eV": -0.3}}, "states_at_the_fermi_level_per_eV_per_atom": null, "mean_states_per_eV_per_atom_in_ranges_from_the_fermi_level": {"−1.5 to 0 eV": 1.55, "−0.3 to 0 eV": 1.15, "0 to 0.3 eV": 0.3, "0 to 1.5 eV": 0.062}, "shares_at_the_fermi_level_percent": {"Br 4p": 93, "Co 3d": 5, "the rest": 2}, "states_at_the_fermi_level_per_eV_per_atom_of_its_element": null}, "ground_state": {"method": "r²SCAN+U+rVV10", "program": "our DFT code", "energy_above_hull_meV_per_atom": 104, "magnetic_order": "ferromagnetic", "kind_of_order_is_decided_in_this_method": false}, "notes_on_the_results": {"notes": ["No value is given for the states at the Fermi level, since the states vary too steeply with energy there for an average to describe them.", "Within 1.5 eV of the Fermi level the density of states, per eV and atom and averaged over about 0.1 eV, is highest (2.16) at −0.80 eV. It stays above half of that from −1.23 to −0.12 eV. Within 1.5 eV of the Fermi level it is lowest (0.000) at +1.35 eV.", "The remaining notes are on the crystal's structure and ground state.", "The crystal's relaxation began in space group P3 with 23 atoms in the primitive cell, and didn't keep that symmetry.", "The magnetic order is undecided, since the lowest states are too close to rank with confidence.", "The electrons with a U may settle in several states, and this is the lowest that a search found in this cell.", "The ground state's Fermi level lies about 0.3 eV below a gap of about 2.1 eV, with 2 holes between them for every 23 atoms.", "The crystal comes out as a metal with its U, which suits insulators: a U favours moments, and an order of charges or orbitals that would open a gap can be missed.", "In r²SCAN+U+rVV10, a start from 1 μB on Co relaxes to a state with 0.1 μB on at least one such atom. That lies 7.6 meV per atom above the state to which high parallel spins relax, and its other orders weren't searched. The balance between spin states depends strongly on the U, so the real crystal may be in another."]}, "run_times": {"this_property": ["Our DFT code, r²SCAN+U+rVV10 single point with density of states (46 atoms, 54 k-points, 198-point k-mesh for the density of states, spin-polarised): 64 min on 32 vCPUs (Intel Xeon)."]}}